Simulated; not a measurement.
{"formula": "RhTe", "space_group": "P6_3/mmc", "property": "shifts of the vibrations at Γ with pressure", "method": {"name": "harmonic modes at Γ, from force constants by perturbation theory in r²SCAN, in cells with 2% less and more volume, with the shape and atoms relaxed", "program": "The DFT code, with our own scripts for the modes and their slopes", "known_error": "In our only test on a metal, Sb, the slope was nearly twice the measured one, while in 14 insulators without moments, half of 62 measured slopes, all under 10 cm⁻¹ per GPa, were met within 0.4."}, "notes": ["A Grüneisen parameter is −d ln ν/d ln V, and a slope is that times the frequency over the bulk modulus, both at zero pressure and 0 K.", "In our tests, two codes' Grüneisen parameters differed by up to 0.15 for lines above 170 cm⁻¹, and mostly by up to 0.4 for those from 90 to 150, and none under 90 was compared. For a line near 90 cm⁻¹ that pressure softens fast, they were −5.9 and −4.4.", "In our tests on 20 non-magnetic metals in r²SCAN, 1.5 times the k-points along each axis changed the highest line's Grüneisen parameter by 3% or less in 18, and by 10 and 14% in the other two.", "The k-points can move a metal's low modes far: in our tests a denser mesh raised one by half in one metal, and made a large imaginary one real in another.", "The values leave out spin–orbit coupling.", "The remaining notes are on the crystal's structure and ground state.", "A real form can lie above another if it is made at high pressure or temperature. DFT can also misrank two forms, as r²SCAN puts rutile above anatase, and hcp Co above bcc."], "caution": "Some of these results are doubtful; see the notes after them.", "values": {"highest_mode_slope_cm-1_per_GPa": 3.9, "highest_mode_gruneisen_parameter": 2.64, "least_gruneisen_parameter_of_modes_from_50_cm-1": 1.8, "modes": [{"frequency_cm-1": 76, "symmetry": "E2u", "allowed_in": "neither Raman nor infrared", "gruneisen_parameter": 4.2, "slope_cm-1_per_GPa": 2.4, "kinetic_energy_and_motion": "Rh 100%"}, {"frequency_cm-1": 128, "symmetry": "A2u", "allowed_in": "infrared", "gruneisen_parameter": 3.2, "slope_cm-1_per_GPa": 3.0, "kinetic_energy_and_motion": "Rh 55%, Te 45%; stretches Rh–Te"}, {"frequency_cm-1": 140, "symmetry": "E2g", "allowed_in": "Raman", "gruneisen_parameter": 2.1, "slope_cm-1_per_GPa": 2.2, "kinetic_energy_and_motion": "Te 100%"}, {"frequency_cm-1": 148, "symmetry": "B1g", "allowed_in": "neither Raman nor infrared", "gruneisen_parameter": 1.8, "slope_cm-1_per_GPa": 2.0, "kinetic_energy_and_motion": "Te 100%"}, {"frequency_cm-1": 152, "symmetry": "E1u", "allowed_in": "infrared", "gruneisen_parameter": 3.2, "slope_cm-1_per_GPa": 3.6, "kinetic_energy_and_motion": "Rh 55%, Te 45%; stretches Rh–Te"}, {"frequency_cm-1": 197, "symmetry": "B2u", "allowed_in": "neither Raman nor infrared", "gruneisen_parameter": 2.64, "slope_cm-1_per_GPa": 3.9, "kinetic_energy_and_motion": "Rh 100%"}], "bulk_modulus_GPa": 134, "percent_change_of_axes_for_1_percent_of_volume": {"a": 0.34, "c": 0.31}}, "structure": {"cell": {"a": 4.021, "c": 5.708}, "sites": [["Rh", "2a", 0, 0, 0], ["Te", "2c", "1/3", "2/3", 0.25]], "relaxed_in": "r²SCAN", "starting_structure": "a measured one from the Crystallography Open Database"}, "ground_state": {"method": "r²SCAN", "program": "dft", "energy_above_hull_meV_per_atom": 54, "magnetic_order": "none"}, "notes_on_the_results": {"notes": ["If it's really a metal, free electrons largely hide the infrared lines.", "A separate calculation of its harmonic spectrum, by frozen waves, found no imaginary mode at its own wavevectors.", "The remaining notes are on the crystal's structure and ground state.", "The crystal lies 54 meV per atom above another structure of this formula, one built by analogy with a form of Rh₂SnTe, in space group P2_1/c."]}, "run_times": {"this_property": ["r²SCAN relaxation in a fixed cell, 7 runs (4 atoms, 3,468 k-points, 1 step): 7 to 8 s each on 16 vCPUs (AMD EPYC), summing to 54 s.", "r²SCAN DFPT Γ-point phonons with their ground state, 3 runs (4 atoms, 3,072 k-points): 4.0 to 4.4 min each on 16 vCPUs (AMD EPYC), summing to 12 min.", "Together these used 3.6 vCPU-hours."]}}